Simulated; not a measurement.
{"formula": "Cd2Sn2SbP3", "space_group": "C2", "property": "surface energy and band edges", "of": {"face": "(0 0 1)", "terminations": ["Sb, with Cd at 0.74 Å beneath it as cut", "Cd, with P at 0.68 Å beneath it as cut"]}, "method": {"name": "r²SCAN+rVV10 on a slab", "program": "dft"}, "notes": ["The cut breaks 5.0 Cd–P (2.59 Å), 2.5 Cd–Sb (2.78 Å) and 2.5 Sn–Sb (2.77 Å) bonds per nm², for the two new faces together.", "The slab's two sides differ, so its energy and stress are their means, and any pair of numbers is in the order of the terminations.", "The slab is bare and stoichiometric. A learned potential (PET-OMat) chose its cut.", "The values leave out spin–orbit coupling."], "caution": "Some of these results are doubtful; see the notes after them.", "values": {"mean_surface_energy_J_per_m2": null, "ionisation_energy_eV": null, "electron_affinity_eV": null}, "structure": {"cell": {"a": 13.273, "b": 6.029, "c": 6.097, "beta": 116.65}, "sites": [["Cd", "4c", 0.1358, 0, 0.8632], ["Sn", "4c", 0.1286, 0.5332, 0.3909], ["Sb", "2a", 0, 0.2603, 0], ["P", "2b", 0, 0.7672, 0.5], ["P", "4c", 0.2505, 0.2739, 0.7393]], "relaxed_in": "r²SCAN+rVV10", "starting_structure": "a calculated one from the Open Quantum Materials Database", "slab": {"atoms": 32, "thickness_A": 21.8, "surface_cell": {"a": 6.03, "b": 7.29, "gamma": 65.6}}}, "ground_state": {"method": "r²SCAN+rVV10", "program": "dft", "energy_above_hull_meV_per_atom": 25, "magnetic_order": "none"}, "notes_on_the_results": {"notes": ["As cut, the slab has an electric field inside, from a polar cut or from charge that passes between its sides, and it wasn't relaxed. Another termination of this face needn't have one. Such a field tilts a slab's levels, and makes its energy depend on its thickness. So its figures are unreliable, and none is given as a value.", "The remaining notes are on the crystal's structure and ground state.", "In r²SCAN+rVV10, a gap as narrow as this crystal's is often half the real one, or less."], "on_the_method": {"known_error": "None applies, since it gives no value."}}, "run_times": {"this_property": ["The learned potential PET-OMat, first guess at the structure, which DFT may not use (8 atoms): 8 s on 4 vCPUs (Intel Xeon).", "The learned potential PET-OMat, screening and relaxations of candidate slabs, 3 runs (at most 128 atoms): from 57 s (1 face) to 4.2 min (15 faces) on 16 vCPUs, summing to 6.4 min.", "r²SCAN+rVV10 single point, 30 runs: from 18 s (16 atoms, 105 k-points) to 6.1 min (64 atoms, 45 k-points, cell with vacuum) on 16 vCPUs (AMD EPYC), summing to 43 min.", "r²SCAN+rVV10 single point, 8 runs: from 14 s (8 atoms, 140 k-points) to 5.7 min (48 atoms, 15 k-points, cell with vacuum) on 4 vCPUs, summing to 11 min.", "r²SCAN+rVV10 single point (48 atoms, 12 k-points, cell with vacuum): 5 s on one H100 GPU.", "r²SCAN+rVV10 relaxation in a fixed cell, 9 runs (8 k-points, cell with vacuum): from 82 s (48 atoms, 6 steps) to 3.5 min (64 atoms, 8 steps) on 16 vCPUs (AMD EPYC), summing to 19 min.", "r²SCAN+rVV10 relaxation in a fixed cell (48 atoms, 8 k-points, cell with vacuum, 12 steps): 8 s on one H100 GPU.", "r²SCAN+rVV10 single point with band energies, 5 runs (64 atoms, cell with vacuum): from 2.8 min (12 k-points, bands at 17 k-points) to 3.3 min (15 k-points, bands at 17 k-points) on 16 vCPUs (AMD EPYC), summing to 15 min.", "r²SCAN+rVV10 single point with band energies, 2 runs (8 atoms, bands at 1 k-point): 14 s (75 k-points) and 18 s (5×5×5 k-mesh) on 4 vCPUs (AMD EPYC).", "HSE06 single point with band energies (8 atoms, 75 k-points, bands at 1 k-point): 27 s on 16 vCPUs (AMD EPYC).", "HSE06 single point, 3 runs (48 atoms, 6 k-points, cell with vacuum): 63 to 70 min each on 16 vCPUs (AMD EPYC), summing to 3.4 h.", "HSE06 single point, 2 runs (48 atoms, 6 k-points, cell with vacuum): 34 to 36 min each on 32 vCPUs (AMD EPYC).", "Together these used 114 vCPU-hours and 13 s of an H100.", "These runs were for 8 cuts of its faces together."]}}